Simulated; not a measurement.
{"formula": "TiO", "space_group": "P-62m", "property": "electron–phonon coupling and superconductivity", "method": {"name": "Harmonic phonons and their coupling to the electrons by linear response in r²SCAN, without spin–orbit coupling, and then the isotropic Eliashberg equations, with an assumed μ* of 0.13, the conventional value (arXiv:cond-mat/9604124), which we take at the phonons' root mean square energy", "program": "dft", "known_error": "In our tests on 39 superconductors it gave 0.3 to 5.5 times the measured transition temperature, and typically 1.3 times, on 20 its λ was typically 1.5 times the value inferred from experiment, and a few metals that hardly superconduct, or don't, got transitions of up to 12 K."}, "notes": ["The mesh of phonons stands for a supercell 11 Å wide. The electrons' smearing of 0.4 eV, with which the phonons were calculated, can hide a weak charge-density wave. For the sums over the Fermi surface, the phonons and their coupling were interpolated onto a much denser mesh.", "A transition temperature of zero means that none was found down to 0.1 K."], "structure": {"cell": {"a": 4.978, "c": 2.868}, "sites": [["Ti", "1a", 0, 0, 0], ["Ti", "2d", "1/3", "2/3", 0.5], ["O", "3f", 0.3944, 0, 0]], "relaxed_in": "r²SCAN", "starting_structure": "a calculated one from the Materials Project"}, "values": {"electron_phonon_coupling_lambda": 0.1, "lambda_by_the_element_that_moves": {"Ti": 0.06, "O": 0.03}, "three_lowest_branches_share_of_lambda_percent": 36, "most_strongly_coupled_share_of_the_zone_that_gives_half_of_lambda_percent": 22, "superconducting_temperature_K": 0.0, "superconducting_temperature_at_other_mu_star_K": {"0.10": 0, "0.16": 0}, "superconducting_temperature_anisotropic_K": 0.0, "sommerfeld_coefficient_with_phonon_enhancement_mJ_per_K2_per_mol_of_formula_units": 0.45, "states_of_both_spins_at_fermi_level_per_eV_per_atom": 0.09, "plasma_energy_eV": 1.9, "root_mean_square_fermi_speed_1e6_m_per_s": 0.41, "coupling_weighted_logarithmic_mean_phonon_energy_meV": 34, "coupling_weighted_root_mean_square_phonon_energy_meV": 42, "lambda_times_mean_square_phonon_energy_meV2": 170, "phonon_energy_below_which_half_of_lambda_lies_meV": 35, "highest_phonon_energy_meV": 76}, "measured": ["Measured on TiO (NaCl type, Fm-3m): superconducting temperature 0.6 K.", "Measured on TiO (phase not stated): superconducting temperature 0.58 K."], "ground_state": {"method": "r²SCAN", "program": "dft", "energy_above_hull_meV_per_atom": 0, "magnetic_order": "none"}, "notes_on_the_results": {"notes": ["With an eighth of the points on the mesh for the Fermi surface, λ comes out 3% higher. The full mesh's density of states is within 3% of the converged one. The phonons' own mesh wasn't refined. At q = (0.5, 0, 0) and q = (0.5, 0, 0.5) in the reciprocal axes of the cell that is given, where a distortion would double the primitive cell, the phonons are merely interpolated, so an instability there could be missed."]}, "run_times": {"this_property": ["r²SCAN single point, 2 runs (6 atoms): 5 s (200 k-points) and 6 s (1,700 k-points) on 4 vCPUs (AMD EPYC).", "r²SCAN relaxation (6 atoms, 832 k-points, 4 steps): 12 s on 4 vCPUs (AMD EPYC).", "r²SCAN DFPT electron–phonon coupling with its ground state, Boltzmann resistivity and Eliashberg equations (6 atoms, 972 k-points, 36-point q-mesh, 18,432-point fine k- and q-mesh): 59 min on 60 vCPUs (Intel Xeon).", "Together these used 59 vCPU-hours."]}}